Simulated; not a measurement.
{"defect": "a vacancy of O", "place": "4.6 Å into the orthorhombic HfO₂ from interface 2, orthorhombic HfO₂(100) over amorphous Al₂O₃", "stack": "orthorhombic HfO₂(100) on amorphous Al₂O₃", "series": ["the O vacancy in a stack of orthorhombic HfO₂(100) on amorphous Al₂O₃, by its depth at interface 2, orthorhombic HfO₂(100) over amorphous Al₂O₃"], "model": "The clean cell has 285 atoms and is 11.3 × 11.3 Å in the plane. It repeats 13 Å of orthorhombic HfO₂ and 11 Å of amorphous Al₂O₃, with no vacuum. The periodic stack has 13 Å of orthorhombic HfO₂(100), at its own lattice, and 11 Å of amorphous Al₂O₃, with two abrupt interfaces and no hydrogen. The crystal's longest axis is normal to the interfaces, so it is polarised along them, and not across them. The glass was melted and quenched between the crystal's faces, with springs to keep the crystal whole, on the learned potential NEP89, and then annealed on the learned potential PET-MAD, while a restraint kept the layers from polarising along the normal. This one was chosen from 8 that r²SCAN relaxed, by their energies, gaps, built-in fields and odd coordinations. r²SCAN aged it by keeping whichever of 280 local disturbances lowered it, and relaxed its atoms and its period. It is one model of many possible local structures.", "method": "Plane-wave PAW DFT in our DFT code, with waves that fade out about a cutoff of 510 eV and end at 561, the one k-point (¼, ¼, ¼) and 0.01 eV of Gaussian smearing. The meta-GGA r²SCAN and the screened hybrid HSE06 each relaxed all the atoms, at a fixed lattice. The learned potential PET-MAD, which knows no charge, relaxed 34 starts near this site and proposed 2 forms. Rough neutral single points, and then the relaxed states' orbitals, suggested which charges could be stable with the Fermi level between about 0.0 and 6.2 eV on HSE06's scale below. No charge past ±4 was tried, nor past ±2 in a cell that differs from the clean one only by an O atom or an added H. r²SCAN relaxed the likeliest forms, and some that were built by rule, with the charge +2, +1, 0, −1 or −2. In each charge that it held, it also relaxed any new form among the lowest two that another learned potential found from those forms and 32 or more distortions. That search had two rounds, whose starts and forms are counted together, repeats included. The second had more and other distortions, and handed up to twice as many forms to r²SCAN. HSE06 relaxed the lowest of them and further starts, with the charge +2, +1, 0, −1 or −2. Each charge's lowest state was then solved again, in every functional, with a free spin and a search for lower electronic states. A charge counts only if it stays at the defect. Its periodic images are removed by this study's own solution of Komsa and Pasquarello's model, with a Gaussian charge and a fitted dipole between layers of calculated permittivity, lined up at the far atoms. As a check, HSE06 relaxed each state again in a cell of twice the area, without that search. A layer's band edges are calculated apart, in the same functional on a k-mesh, and lined up by the potential at its inner atoms. They are the bulk material's, and lack a thin layer's confinement, though a monolayer's are those of the lone sheet. A crystal's have r²SCAN's shift from spin–orbit coupling, which nothing else has, and a glass's lie in the tails of its bands. No energy has vibrations or temperature.", "known_errors": "Against 10 measured levels of dangling bonds at Si and SiC under SiO₂, HSE06 was 0.58 eV off on average (28% of the gap). That failed our check, as it did no better between like cases than predicting no change. On Si its +1/0 levels were on average 0.31 eV too low (28%), and its 0/−1 levels 0.13 eV too high (12%). On SiC those of a C adatom over a second-layer C, which may not be the measured centre, were 2.01 eV too high (62%). Against 46 measured levels of main-group defects in bulk crystals, placed in the middle of such stacks' channels, HSE06 gave a value for 43, and was 0.13 eV off on average (7% of the gap). That missed our marks, but beat predicting no change between like cases. Against 24 measured levels of transition metals placed likewise, HSE06 was 0.18 eV off on average (13% of the gap). That passed our check. Against 9 measured levels in insulators, which are less surely assigned, HSE06 gave a value for 7, and was 0.54 eV off on average (8% of the insulator's calculated gap), mostly too low. That missed our marks, but beat predicting no change between like cases. Against 36 measured valence offsets at insulators, HSE06 was 0.73 eV off on average (36% of their size), mostly too low. That missed our marks, but beat predicting no change between like cases. HSE06's isotropic hyperfine couplings were a median of 22% from 9 measured ones. That missed our marks, but beat predicting no change between like cases. This stack's HSE06 barrier for electrons from orthorhombic HfO₂ into amorphous Al₂O₃, as a mean over its interfaces, is 0.45 eV (164%) under the difference of their measured barriers on Si, and has the opposite sign, so which side's band edge is the higher is probably wrong here. A 4×4 k-mesh moved r²SCAN's formation energies of seven defects by up to 0.03 eV (about 1%) in a stack on Si that is 12 Å wide, and a Si vacancy's by 0.18 eV (about 5%) in one of 11 Å. The search for forms had one round unless the method says two, and it can miss a lower one, above all in a glass. After one round, a harder search put some charge over 0.1 eV lower in r²SCAN in 18 of 70 random defects, by 0.55 eV on average (19% of those formation energies) and up to 1.3. After two, a third round did so in 8 of 50 others, by 0.47 eV on average (23% of those formation energies) and up to 1.0. A state with fewer than two unpaired electrons had our DFT code's light search for lower electronic states, and its standard one lowered none of 180 such states. In 139 defects, VASP's r²SCAN levels on the same structures differed by 0.02 eV on average (0.8% of the first layer's HSE06 gap).", "notes": ["In HSE06 the valence band of amorphous Al₂O₃ reaches into the gap of orthorhombic HfO₂, to 0.55 eV, so a level or a Fermi level under that lies in that band."], "conventions": "Edges, levels and orbitals count from each functional's own valence edge of orthorhombic HfO₂, where that layer comes nearest to the defect. A formation energy has the Fermi level there, and exchanges atoms with O₂ molecules. Atoms keep their numbers in the clean stack. The near atoms' places count from the defect's centre, with z across the layers. Each is at its periodic image nearest that, so a bond may cross the cell's edge. An IAO charge is an atom's charge in our DFT code's intrinsic atomic orbitals. A distortion includes any shift of whole layers against each other, which so small a cell can exaggerate.", "the_site_in_the_clean_stack_in_HSE06": {"atoms": [{"atom": "O87", "bonds_angstrom": ["Hf 2.023", "Hf 2.129", "Hf 2.156"], "bond_angles_degrees": [105.7, 125.1, 128.9], "iao_charge": -0.78}], "distances_between_its_neighbours_angstrom": [3.42, 3.68, 3.77]}, "band_edges_eV": {"HSE06": {"orthorhombic HfO₂": {"valence": 0.0, "conduction": 6.03}, "amorphous Al₂O₃": {"valence": 0.55, "conduction": 5.99}}, "HISS": {"orthorhombic HfO₂": {"valence": 0.0, "conduction": 6.91}, "amorphous Al₂O₃": {"valence": 0.55, "conduction": 7.06}}, "TASK": {"orthorhombic HfO₂": {"valence": 0.0, "conduction": 5.81}, "amorphous Al₂O₃": {"valence": 0.64, "conduction": 6.76}}, "r²SCAN": {"orthorhombic HfO₂": {"valence": 0.0, "conduction": 4.89}, "amorphous Al₂O₃": {"valence": 0.6, "conduction": 4.97}}, "G₀W₀ from HSE06, in the bulk crystal, on HSE06's scale, with no like correction to the defect's levels": {"known_error": "G₀W₀'s edges aren't shown to be better than the hybrids'. It has no vertex terms or vibrations, its gap of Si is 1.41 eV, or 26% over the 1.12 measured at room temperature, and a start from r²SCAN made seven crystals' gaps 6 to 15% narrower.", "orthorhombic HfO₂": {"valence": -0.82, "conduction": 6.08}}}, "lowest held charges as the Fermi level rises through the gap of orthorhombic HfO₂": {"HSE06": ["+2", "+1", "0", "−2"], "HISS": ["+2", "+1", "0", "−2"], "TASK": ["+2", "+1", "0", "−2"], "r²SCAN": ["+2", "+1", "0", "−2"]}, "charge_transition_levels": [{"charges": "+2/+1", "eV": {"HSE06": 3.62, "HISS": 4.21, "TASK": 3.21, "r²SCAN": 2.82}, "against orthorhombic HfO₂": {"in the gap": ["HSE06", "HISS", "TASK", "r²SCAN"]}, "in_HSE06": {"both_charges_can_be_the_lowest": true, "mass_weighted_distortion_angstrom_root_u": 4.5, "from the edges of orthorhombic HfO₂, eV": {"over_valence": 3.62, "under_conduction": 2.41}, "from the edges of amorphous Al₂O₃, eV": {"over_valence": 3.07, "under_conduction": 2.37}, "at the fixed atoms of charge +2": {"vertical_level_eV": 4.82, "relaxation_energy_eV": 1.21}, "at the fixed atoms of charge +1": {"vertical_level_eV": 2.38, "relaxation_energy_eV": 1.24}, "eV in a cell of twice the area": 3.61}}, {"charges": "+1/0", "eV": {"HSE06": 4.11, "HISS": 4.76, "TASK": 3.76, "r²SCAN": 3.36}, "against orthorhombic HfO₂": {"in the gap": ["HSE06", "HISS", "TASK", "r²SCAN"]}, "in_HSE06": {"both_charges_can_be_the_lowest": true, "mass_weighted_distortion_angstrom_root_u": 3.9, "from the edges of orthorhombic HfO₂, eV": {"over_valence": 4.11, "under_conduction": 1.92}, "from the edges of amorphous Al₂O₃, eV": {"over_valence": 3.56, "under_conduction": 1.88}, "at the fixed atoms of charge +1": {"vertical_level_eV": 5.11, "relaxation_energy_eV": 1.01}, "at the fixed atoms of charge 0": {"vertical_level_eV": 3.02, "relaxation_energy_eV": 1.09}, "eV in a cell of twice the area": 4.1}}, {"charges": "0/−1", "eV": {"HSE06": 5.47, "HISS": 6.26, "TASK": 5.09, "r²SCAN": 4.59}, "against orthorhombic HfO₂": {"in the gap": ["HSE06", "HISS", "TASK", "r²SCAN"]}, "in_HSE06": {"both_charges_can_be_the_lowest": false, "mass_weighted_distortion_angstrom_root_u": 3.3, "from the edges of orthorhombic HfO₂, eV": {"over_valence": 5.47, "under_conduction": 0.56}, "from the edges of amorphous Al₂O₃, eV": {"over_valence": 4.92, "under_conduction": 0.52}, "at the fixed atoms of charge 0": {"vertical_level_eV": 6.18, "relaxation_energy_eV": 0.71}, "at the fixed atoms of charge −1": {"vertical_level_eV": 4.53, "relaxation_energy_eV": 0.94}, "eV in a cell of twice the area": 5.46}}, {"charges": "0/−2", "eV": {"HSE06": 5.31, "HISS": 6.08, "TASK": 4.93, "r²SCAN": 4.47}, "against orthorhombic HfO₂": {"in the gap": ["HSE06", "HISS", "TASK", "r²SCAN"]}, "in_HSE06": {"both_charges_can_be_the_lowest": true, "mass_weighted_distortion_angstrom_root_u": 8.3, "note": "The two charges differ in their bonds, so the distortion and any relaxation energy include that rebonding, which may have a barrier.", "from the edges of orthorhombic HfO₂, eV": {"over_valence": 5.31, "under_conduction": 0.72}, "from the edges of amorphous Al₂O₃, eV": {"over_valence": 4.76, "under_conduction": 0.68}, "eV in a cell of twice the area": 5.29}}, {"charges": "−1/−2", "eV": {"HSE06": 5.14, "HISS": 5.9, "TASK": 4.78, "r²SCAN": 4.36}, "against orthorhombic HfO₂": {"in the gap": ["HSE06", "HISS", "TASK", "r²SCAN"]}, "in_HSE06": {"both_charges_can_be_the_lowest": false, "mass_weighted_distortion_angstrom_root_u": 7.6, "note": "The two charges differ in their bonds, so the distortion and any relaxation energy include that rebonding, which may have a barrier.", "from the edges of orthorhombic HfO₂, eV": {"over_valence": 5.14, "under_conduction": 0.89}, "from the edges of amorphous Al₂O₃, eV": {"over_valence": 4.6, "under_conduction": 0.84}, "at the fixed atoms of charge −1": {"vertical_level_eV": 6.15, "relaxation_energy_eV": 1.01}, "at the fixed atoms of charge −2": {"vertical_level_eV": 4.17, "relaxation_energy_eV": 0.97}, "eV in a cell of twice the area": 5.12}}], "U = E(q+1) + E(q−1) − 2E(q), in eV, by q": {"+1": {"HSE06": 0.49, "HISS": 0.55, "TASK": 0.56, "r²SCAN": 0.54}, "0": {"HSE06": 1.36, "HISS": 1.49, "TASK": 1.33, "r²SCAN": 1.23}, "−1": {"HSE06": -0.33, "HISS": -0.35, "TASK": -0.32, "r²SCAN": -0.23}}, "charge_states": [{"charge": "+2", "formation_energy_eV": {"HSE06": -1.12, "HISS": -1.95, "r²SCAN": 0.72}, "in_HSE06": {"net_spin_moment_mu_B": 0, "atoms": [{"atom": "Hf13", "bonds_angstrom": {"O117": 2.018, "O109": 2.031, "O93": 2.079, "O78": 2.095, "O61": 2.199, "O126": 2.219}, "iao_charge": 1.54, "iao_charge_in_the_clean_stack": 1.57}, {"atom": "Hf19", "bonds_angstrom": {"O92": 2.016, "O73": 2.036, "O105": 2.051, "O111": 2.093, "O56": 2.119, "O64": 2.182}, "iao_charge": 1.52, "iao_charge_in_the_clean_stack": 1.54}, {"atom": "Hf24", "bonds_angstrom": {"O66": 1.985, "O55": 2.009, "O64": 2.069, "O59": 2.071, "O72": 2.203, "O71": 2.236}, "iao_charge": 1.53, "iao_charge_in_the_clean_stack": 1.56}], "distances_across_the_defect_angstrom": {"Hf19–Hf24": 3.82, "Hf13–Hf19": 4.13, "Hf13–Hf24": 4.28}, "largest_move_of_a_host_atom_angstrom": {"within 5 Å": 0.32, "beyond": 0.15}, "localised_orbitals": [{"eV": 4.66, "spin": "both", "filling": 0.0, "share_on_the_near_atoms": 0.84, "largest_shares": {"Hf13": 0.2, "Hf19": 0.15, "O64": 0.08, "Hf24": 0.07}}], "included_correction_for_periodic_images_eV": 0.18, "near_atoms_angstrom": {"O64": [-1.56, 1.41, 0.77], "Hf13": [1.36, -1.56, -1.07], "Hf19": [-0.08, 2.29, -0.57], "Hf24": [-1.34, -0.25, 1.98], "O59": [-0.99, -2.11, 1.13], "O61": [2.48, -0.68, 0.61], "O55": [0.58, -0.25, 2.58], "O105": [-1.46, 1.39, -1.79], "O126": [0.63, -0.2, -2.67], "O56": [1.14, 2.26, 1.16], "O93": [-0.52, -2.34, -1.51], "O92": [1.72, 1.92, -1.4], "O71": [-3.0, -0.68, 0.55], "Hf28": [2.3, 0.87, 2.1], "O78": [1.51, -3.01, 0.43], "Hf20": [-2.39, -2.4, -0.51], "Hf15": [-3.28, 0.88, -0.86], "O109": [2.98, -0.82, -2.03], "O73": [-0.79, 3.87, 0.5], "O72": [-1.61, 1.35, 3.47], "O111": [-0.35, 3.69, -2.1], "O117": [1.93, -3.14, -2.18], "O66": [-2.78, -0.93, 3.17]}}, "change of HSE06's formation energy in a cell of twice the area, eV": 0.02}, {"charge": "+1", "formation_energy_eV": {"HSE06": 2.5, "HISS": 2.26, "r²SCAN": 3.54}, "in_HSE06": {"net_spin_moment_mu_B": 1, "atoms": [{"atom": "Hf13", "bonds_angstrom": {"O109": 2.046, "O93": 2.094, "O78": 2.118, "O117": 2.138, "O61": 2.214, "O126": 2.251}, "iao_charge": 1.42, "iao_charge_in_the_clean_stack": 1.57}, {"atom": "Hf19", "bonds_angstrom": {"O92": 2.017, "O105": 2.063, "O73": 2.083, "O56": 2.13, "O111": 2.161, "O64": 2.198}, "iao_charge": 1.39, "iao_charge_in_the_clean_stack": 1.54}, {"atom": "Hf24", "bonds_angstrom": {"O55": 2.016, "O66": 2.022, "O64": 2.082, "O59": 2.085, "O71": 2.234, "O72": 2.249}, "iao_charge": 1.45, "iao_charge_in_the_clean_stack": 1.56}], "distances_across_the_defect_angstrom": {"Hf19–Hf24": 3.62, "Hf13–Hf19": 3.86, "Hf13–Hf24": 4.0}, "largest_move_of_a_host_atom_angstrom": {"within 5 Å": 0.16, "beyond": 0.06}, "hirshfeld_spins": {"Hf13": 0.28, "Hf19": 0.23, "Hf24": 0.16}, "hyperfine_couplings_MHz": [{"atom": "Hf13", "isotope": "Hf-177", "isotropic": 196.8, "principal_values": [182.2, 184.8, 223.4]}, {"atom": "Hf19", "isotope": "Hf-177", "isotropic": 91.7, "principal_values": [83.1, 84.2, 107.7]}, {"atom": "Hf24", "isotope": "Hf-177", "isotropic": 35.5, "principal_values": [29.2, 30.5, 46.9]}, {"atom": "O64", "isotope": "O-17", "isotropic": -12.7, "principal_values": [-20.5, -8.8, -8.8]}], "localised_orbitals": [{"eV": 2.81, "spin": "up", "filling": 1.0, "share_on_the_near_atoms": 0.89, "largest_shares": {"Hf13": 0.24, "Hf19": 0.18, "Hf24": 0.11, "O64": 0.07}}, {"eV": 4.89, "spin": "down", "filling": 0.0, "share_on_the_near_atoms": 0.85, "largest_shares": {"Hf13": 0.2, "Hf19": 0.17, "Hf24": 0.13, "O64": 0.06}}, {"eV": 5.81, "spin": "up", "filling": 0.0, "share_on_the_near_atoms": 0.54, "largest_shares": {"Hf13": 0.17, "Hf24": 0.09, "Hf19": 0.05, "Hf29": 0.04}}], "included_correction_for_periodic_images_eV": 0.04, "near_atoms_angstrom": {"Hf13": [1.26, -1.42, -0.98], "Hf19": [-0.08, 2.17, -0.55], "Hf24": [-1.29, -0.24, 1.88], "O64": [-1.7, 1.48, 0.77], "O55": [0.59, -0.29, 2.61], "O59": [-1.08, -2.19, 1.19], "O61": [2.55, -0.69, 0.66], "O105": [-1.49, 1.38, -1.83], "O56": [1.14, 2.27, 1.19], "O126": [0.62, -0.19, -2.75], "O93": [-0.54, -2.36, -1.49], "O92": [1.73, 1.92, -1.4], "O71": [-3.0, -0.69, 0.52], "Hf28": [2.3, 0.87, 2.1], "O78": [1.48, -2.96, 0.47], "Hf20": [-2.39, -2.42, -0.52], "Hf15": [-3.29, 0.88, -0.86], "O109": [2.93, -0.8, -1.98], "O73": [-0.76, 3.84, 0.49], "O72": [-1.57, 1.36, 3.44], "O117": [1.88, -3.09, -2.16], "O111": [-0.34, 3.65, -2.1], "O66": [-2.73, -0.91, 3.12]}}, "change of HSE06's formation energy in a cell of twice the area, eV": 0.01}, {"charge": "0", "formation_energy_eV": {"HSE06": 6.6, "HISS": 7.03, "r²SCAN": 6.9}, "in_HSE06": {"net_spin_moment_mu_B": 0, "atoms": [{"atom": "Hf13", "bonds_angstrom": {"O109": 2.074, "O93": 2.093, "O78": 2.137, "O61": 2.23, "O126": 2.269, "O117": 2.316}, "iao_charge": 1.33, "iao_charge_in_the_clean_stack": 1.57}, {"atom": "Hf19", "bonds_angstrom": {"O92": 2.017, "O105": 2.078, "O56": 2.136, "O73": 2.139, "O64": 2.203, "O111": 2.271}, "iao_charge": 1.29, "iao_charge_in_the_clean_stack": 1.54}, {"atom": "Hf24", "bonds_angstrom": {"O55": 2.017, "O59": 2.091, "O64": 2.092, "O66": 2.098, "O71": 2.253, "O72": 2.312}, "iao_charge": 1.36, "iao_charge_in_the_clean_stack": 1.56}], "distances_across_the_defect_angstrom": {"Hf19–Hf24": 3.43, "Hf13–Hf19": 3.62, "Hf13–Hf24": 3.74}, "largest_move_of_a_host_atom_angstrom": {"within 5 Å": 0.07, "beyond": 0.02}, "localised_orbitals": [{"eV": 3.35, "spin": "both", "filling": 1.0, "share_on_the_near_atoms": 0.89, "largest_shares": {"Hf13": 0.25, "Hf19": 0.2, "Hf24": 0.16, "O64": 0.05}}, {"eV": 5.97, "spin": "both", "filling": 0.0, "share_on_the_near_atoms": 0.59, "largest_shares": {"Hf24": 0.12, "Hf13": 0.11, "Hf20": 0.06, "Hf19": 0.04}}, {"eV": 6.2, "spin": "both", "filling": 0.0, "share_on_the_near_atoms": 0.34, "largest_shares": {"Hf13": 0.16, "Hf8": 0.03, "Hf24": 0.03}}], "included_correction_for_periodic_images_eV": 0.0, "near_atoms_angstrom": {"Hf13": [1.16, -1.32, -0.89], "Hf19": [-0.08, 2.06, -0.51], "Hf24": [-1.22, -0.23, 1.78], "O64": [-1.79, 1.51, 0.76], "O55": [0.59, -0.31, 2.64], "O105": [-1.52, 1.39, -1.85], "O61": [2.6, -0.71, 0.71], "O59": [-1.13, -2.24, 1.21], "O126": [0.6, -0.18, -2.77], "O56": [1.15, 2.3, 1.22], "O93": [-0.54, -2.38, -1.48], "O92": [1.73, 1.92, -1.39], "O71": [-3.02, -0.71, 0.51], "Hf28": [2.29, 0.86, 2.09], "O78": [1.46, -2.93, 0.48], "Hf20": [-2.39, -2.43, -0.52], "Hf15": [-3.3, 0.88, -0.86], "O109": [2.88, -0.79, -1.93], "O73": [-0.76, 3.82, 0.5], "O72": [-1.56, 1.37, 3.41], "O66": [-2.71, -0.89, 3.1], "O111": [-0.36, 3.64, -2.11], "O117": [1.88, -3.11, -2.17]}}, "change of HSE06's formation energy in a cell of twice the area, eV": 0.0}, {"charge": "−1", "formation_energy_eV": {"HSE06": 12.07, "HISS": 13.28, "r²SCAN": 11.49}, "in_HSE06": {"net_spin_moment_mu_B": 1, "atoms": [{"atom": "Hf13", "bonds_angstrom": {"O93": 2.106, "O109": 2.127, "O78": 2.166, "O126": 2.235, "O61": 2.276, "O117": 2.461, "Hf19": 3.522}, "iao_charge": 1.24, "iao_charge_in_the_clean_stack": 1.57}, {"atom": "Hf19", "bonds_angstrom": {"O92": 2.014, "O105": 2.095, "O56": 2.135, "O73": 2.141, "O64": 2.202, "O111": 2.296, "Hf13": 3.522}, "iao_charge": 1.29, "iao_charge_in_the_clean_stack": 1.54}, {"atom": "Hf24", "bonds_angstrom": {"O55": 2.041, "O59": 2.081, "O64": 2.097, "O66": 2.154, "O71": 2.26, "O72": 2.416}, "iao_charge": 1.24, "iao_charge_in_the_clean_stack": 1.56}], "distances_across_the_defect_angstrom": {"Hf19–Hf24": 3.38, "Hf13–Hf19": 3.52, "Hf13–Hf24": 3.55}, "largest_move_of_a_host_atom_angstrom": {"within 5 Å": 0.17, "beyond": 0.07}, "hirshfeld_spins": {"Hf24": 0.19, "Hf13": 0.18, "Hf20": 0.15, "Hf19": 0.07}, "hyperfine_couplings_MHz": [{"atom": "Hf13", "isotope": "Hf-177", "isotropic": -38.3, "principal_values": [-45.4, -38.2, -31.3]}, {"atom": "Hf19", "isotope": "Hf-177", "isotropic": 32.2, "principal_values": [30.1, 31.1, 35.4]}, {"atom": "Hf24", "isotope": "Hf-177", "isotropic": -15.0, "principal_values": [-22.0, -15.2, -7.8]}, {"atom": "Hf20", "isotope": "Hf-177", "isotropic": -13.9, "principal_values": [-19.0, -17.7, -4.8]}], "localised_orbitals": [{"eV": 3.02, "spin": "up", "filling": 1.0, "share_on_the_near_atoms": 0.89, "largest_shares": {"Hf13": 0.25, "Hf24": 0.17, "Hf19": 0.17, "O64": 0.04}}, {"eV": 3.34, "spin": "down", "filling": 1.0, "share_on_the_near_atoms": 0.89, "largest_shares": {"Hf13": 0.27, "Hf19": 0.19, "Hf24": 0.17, "O64": 0.04}}, {"eV": 4.85, "spin": "up", "filling": 1.0, "share_on_the_near_atoms": 0.83, "largest_shares": {"Hf13": 0.16, "Hf24": 0.16, "Hf20": 0.1, "Hf19": 0.06}}, {"eV": 5.92, "spin": "down", "filling": 0.0, "share_on_the_near_atoms": 0.73, "largest_shares": {"Hf13": 0.13, "Hf24": 0.13, "Hf20": 0.09, "Hf19": 0.04}}], "included_correction_for_periodic_images_eV": 0.05, "near_atoms_angstrom": {"Hf13": [1.07, -1.26, -0.84], "Hf24": [-1.22, -0.26, 1.68], "Hf19": [-0.06, 2.06, -0.5], "O64": [-1.81, 1.52, 0.74], "O55": [0.58, -0.36, 2.64], "O105": [-1.51, 1.41, -1.87], "O126": [0.57, -0.18, -2.74], "O61": [2.63, -0.73, 0.73], "O59": [-1.18, -2.3, 1.26], "O56": [1.18, 2.35, 1.22], "O93": [-0.52, -2.49, -1.47], "O92": [1.73, 1.99, -1.41], "Hf28": [2.24, 0.84, 2.05], "O71": [-3.12, -0.7, 0.55], "O78": [1.45, -2.91, 0.5], "Hf20": [-2.36, -2.38, -0.51], "Hf15": [-3.27, 0.87, -0.86], "O109": [2.84, -0.77, -1.92], "O73": [-0.76, 3.82, 0.5], "O72": [-1.56, 1.4, 3.4], "O66": [-2.69, -0.89, 3.12], "O111": [-0.36, 3.66, -2.12], "O117": [1.91, -3.14, -2.18]}}, "change of HSE06's formation energy in a cell of twice the area, eV": -0.01}, {"charge": "−2", "formation_energy_eV": {"HSE06": 17.22, "HISS": 19.19, "r²SCAN": 15.85}, "in_HSE06": {"net_spin_moment_mu_B": 0, "atoms": [{"atom": "Hf13", "bonds_angstrom": {"O109": 2.094, "O93": 2.108, "O78": 2.148, "O61": 2.207, "O126": 2.239, "O117": 2.271}, "iao_charge": 1.34, "iao_charge_in_the_clean_stack": 1.57}, {"atom": "Hf19", "bonds_angstrom": {"O92": 2.035, "O73": 2.15, "O105": 2.16, "O64": 2.19, "O56": 2.224, "O111": 2.573}, "iao_charge": 1.07, "iao_charge_in_the_clean_stack": 1.54}, {"atom": "Hf24", "bonds_angstrom": {"O55": 2.027, "O64": 2.143, "O59": 2.149, "O66": 2.213, "O71": 2.301, "O72": 2.357}, "iao_charge": 1.08, "iao_charge_in_the_clean_stack": 1.56}], "distances_across_the_defect_angstrom": {"Hf19–Hf24": 3.09, "Hf13–Hf19": 3.5, "Hf13–Hf24": 3.65}, "new_bonds_angstrom": {"Hf12–O56": 2.31}, "largest_move_of_a_host_atom_angstrom": {"within 5 Å": 0.62, "beyond": 0.23}, "localised_orbitals": [{"eV": 2.9, "spin": "both", "filling": 1.0, "share_on_the_near_atoms": 0.89, "largest_shares": {"Hf19": 0.24, "Hf24": 0.18, "Hf13": 0.16, "Hf28": 0.1}}, {"eV": 4.44, "spin": "both", "filling": 1.0, "share_on_the_near_atoms": 0.84, "largest_shares": {"Hf24": 0.2, "Hf19": 0.17, "Hf28": 0.12, "Hf13": 0.08}}, {"eV": 6.11, "spin": "both", "filling": 0.0, "share_on_the_near_atoms": 0.68, "largest_shares": {"Hf28": 0.13, "Hf19": 0.11, "Hf13": 0.1, "Hf24": 0.08}}], "included_correction_for_periodic_images_eV": 0.17, "near_atoms_angstrom": {"Hf19": [-0.08, 1.93, -0.32], "Hf13": [1.14, -1.3, -0.91], "Hf24": [-1.16, -0.16, 1.68], "O64": [-1.98, 1.55, 0.69], "O61": [2.57, -0.69, 0.66], "O105": [-1.49, 1.42, -1.88], "O55": [0.57, -0.55, 2.67], "O92": [1.64, 1.79, -1.4], "O59": [-1.16, -2.26, 1.23], "O126": [0.6, -0.25, -2.81], "O93": [-0.55, -2.43, -1.48], "Hf28": [1.98, 0.83, 1.97], "O71": [-3.06, -0.72, 0.52], "O56": [1.62, 2.61, 0.95], "O78": [1.44, -2.88, 0.51], "Hf20": [-2.38, -2.41, -0.51], "Hf15": [-3.27, 0.88, -0.86], "O109": [2.88, -0.79, -1.96], "O73": [-0.72, 3.79, 0.54], "O72": [-1.57, 1.4, 3.4], "O117": [1.86, -3.06, -2.16], "O66": [-2.67, -0.87, 3.13], "O111": [-0.39, 3.73, -2.13]}}, "change of HSE06's formation energy in a cell of twice the area, eV": -0.04, "higher_forms_without_the_electronic_search": {"r²SCAN": [{"eV_higher": 0.21, "net_spin_moment_mu_B": 0}]}}], "to_add_to_HSE06's_formation_energies_eV": {"with O from orthorhombic HfO₂ that is in equilibrium with the element Hf": -5.42}, "agreement_of_the_functionals": {"formation_energies_of_one_sign": "4 of 5"}, "run_times": ["r²SCAN relaxation in our DFT code, 9 runs (284 to 285 atoms): 126 to 1,212 s each on 16 vCPUs (AMD EPYC, AMD EPYC 9755, Intel Xeon, Intel Xeon 6975P-C).", "search of the defect's forms with the learned potential PET-MAD, 2 runs (284 atoms): 181 to 267 s each on 16 vCPUs (AMD EPYC).", "r²SCAN single point with a search for lower states in our DFT code (285 atoms): 285 s on 16 vCPUs (AMD EPYC).", "r²SCAN rough single points on the proposed forms in our DFT code (284 atoms): 67 s on 16 vCPUs (Intel Xeon 6975P-C).", "relaxations with a learned potential, and not DFT, 10 runs (284 atoms): 6 to 14 s each on one shared H100.", "r²SCAN single point with a search for lower states in our DFT code, 5 runs (284 atoms): 17 to 27 s each on one H100.", "HSE06 relaxation in our DFT code (285 atoms): 463 s on 32 vCPUs (AMD EPYC).", "HSE06 single point with a search for lower states in our DFT code (285 atoms): 61 s on one H200.", "HSE06 relaxation in our DFT code, 11 runs (284 to 570 atoms): 21 to 138 s each on one H100.", "HSE06 single point with a search for lower states in our DFT code, 12 runs (284 atoms): 54 to 99 s each on one H100.", "HISS single point with a search for lower states in our DFT code, 5 runs (284 atoms): 71 to 86 s each on one H100.", "HISS single point with a search for lower states in our DFT code (285 atoms): 80 s on one H200.", "TASK single point with a search for lower states in our DFT code, 5 runs (284 atoms): 19 to 30 s each on one H100.", "TASK single point with a search for lower states in our DFT code (285 atoms): 379 s on 16 vCPUs (AMD EPYC).", "HSE06 single point with a search for lower states in our DFT code (284 atoms): 2,042 s on 32 vCPUs (AMD EPYC 9755).", "r²SCAN relaxation in our DFT code (285 atoms): 13 s on one H100."]}